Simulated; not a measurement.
{"formula": "WSeS", "space_group": "P-3m1", "property": "point defect", "of": {"defect": "F on S's site"}, "method": {"name": "r²SCAN+rVV10 supercell at one k-point, searched from several starting structures in PBEsol, corrected for its size, and set against HSE06's band edges", "program": "VASP 6.6.1, with our DFT code for the band edges and the permittivity, and pydefect 0.10.1 for the correction", "known_error": "Twenty donors' levels were 0.15 eV from measured ones on average, but the seven deeper than 0.1 eV were 0.4 off and the worst 1.4; formation energies were 0.5 eV off for Schottky and Frenkel pairs, nearly all in halides, and a like calculation of neutral oxygen vacancies was 0.8 eV off."}, "notes": ["Charges from +1 to −1 were calculated, in a supercell of 54 atoms whose images lie 9.7 Å apart. There, at one mean-value k-point, away from Γ, VASP relaxed nine defect structures with PBEsol, and then, with r²SCAN+rVV10, the best at each charge that the defect held. A relaxation stops, often at its first step in the second functional, once it is predicted to gain under 4 meV more in the first or 8 meV in the second, and that gain is counted. One that runs out of steps may have up to 50 meV left. The size correction (after Kumagai and Oba) uses a static permittivity of 5.9 to 14.1 by axis.", "F₂ is taken as no richer than at 1000 K and 1 bar, and all else is at 0 K."], "caution": "Some of these results are doubtful; see the notes after them.", "structure": {"cell": {"a": 3.234, "c": 12.83}, "sites": [["W", "2d", "1/3", "2/3", 0.2402], ["Se", "2d", "1/3", "2/3", 0.6274], ["S", "2d", "1/3", "2/3", 0.879]], "relaxed_in": "r²SCAN+rVV10", "starting_structure": "a calculated one from the Materials Project"}, "values": {"host_band_gap_eV": 1.39, "stable_charges": [1, 0, -1], "transition_levels": [{"charges": "+1/0", "above_valence_band_eV": 0.63, "below_conduction_band_eV": 0.76}, {"charges": "0/-1", "above_valence_band_eV": 1.38, "below_conduction_band_eV": 0.01}], "formation_energy_with_fermi_level_at_valence_band_top_eV": {"+1": 1.33, "0": 1.96, "-1": 3.34}, "formation_energy_with_fermi_level_in_mid_gap_eV": 1.96, "growth_for_these_energies": {"favours_the_defect": "most", "chemical_potentials_from_elements_at_0_K_eV": {"F": -3.39, "S": -1.38}, "in_equilibrium_with": ["the phases into which the crystal would decompose, in its place", "elemental W", "solid WSe₂ from the Materials Project", "solid WF₆ from the Materials Project"]}, "unpaired_electrons": {"+1": 0, "0": 1, "-1": 0}, "capture_of_a_carrier": {"charge_before": 1, "captures": "electron", "zero_phonon_line_eV": 0.76, "relaxation_energy_eV": 0.36, "mean_phonon_energy_meV": 16, "huang_rhys_factor": 22.9, "classical_barrier_to_nonradiative_capture_eV": 0.11, "emission_peak_if_radiative_eV": 0.4, "emission_width_at_300_K_eV": 0.33}}, "ground_state": {"method": "r²SCAN+rVV10", "program": "our DFT code", "energy_above_hull_meV_per_atom": 11, "magnetic_order": "none"}, "notes_on_the_results": {"notes": ["Aligned by the mean electrostatic potential, HSE06's valence-band top lies 0.21 eV below r²SCAN+rVV10's, and its conduction-band bottom 0.19 eV above r²SCAN+rVV10's, whose gap is 0.99 eV with the supercell's settings. These values leave out spin–orbit coupling, which narrows the ground state's gap by 0.05 eV. Unless it is said below, a deep level stays put while those edges move, so its depth changes by that edge's shift.", "At a charge of +1, it has 3 W at 2.24 Å, where S had 3 W at 2.41 Å, and lies 0.3 Å off the site. At a charge of 0, with one unpaired electron and 73% of the atoms' spin on one W, it has 2 W at 2.15 Å, where S had 3 W at 2.41 Å (of which 1 W is now 2.79 Å away), and lies 0.4 Å off the site. At a charge of −1, it has 2 W at 2.16 to 2.19 Å, where S had 3 W at 2.41 Å (of which 1 W is now 3.04 Å away), and lies 0.6 Å off the site.", "These energies put the crystal 11 meV per atom above its competing phases of other formulas, which is within the functional's error, so it is taken as level with them, which narrows the chemical potentials' range or fixes them.", "At a charge of +1 the defect can capture an electron from the conduction-band bottom, which frees 0.76 eV. The atoms then move, by 3.2 amu^½ Å in mass-weighted distance, and give 0.36 eV to phonons, so the emission peaks at 0.40 eV. By the forces that set off that motion, the phonons' mean energy is 16 meV, and so the Huang–Rhys factor is 23. That makes the band 0.18 eV wide at half its height in the cold, and 0.33 eV at 300 K. The two states' parabolas cross 0.11 eV up, which is the classical barrier to capture without light. Any error in HSE06's gap passes into these energies. Stiff modes rule the phonons' mean energy, so the Huang–Rhys factor is a lower bound. In our tests in GaN, this method's emission peaks were 0.15 to 0.9 eV too low.", "The level (0/−1) lies inside r²SCAN's own conduction band, and would leave the gap if it moved with that edge to HSE06's. The level (0/−1) lies so near the conduction-band bottom that the charge −1 may not be stable. Only the nearest neighbours are listed, so longer bonds may be left out.", "The remaining notes are on the crystal's structure and ground state.", "Only estimates put some other structures of this formula higher, so one may still be lower. They rest on stored DFT results in VASP's r²SCAN+rVV10, shifted by a fit to the scale of our DFT code's r²SCAN+rVV10. Only the shift depends on structures that a learned potential relaxed.", "At its size, the gap in r²SCAN+rVV10 is typically 20 to 40% too narrow, by our tests, and can be under half the real one."]}, "run_times": {"this_property": ["Our DFT code, r²SCAN single point, 2 runs (6 atoms): 6 s (98 k-points) and 8 s (432 k-points) on 4 vCPUs (AMD EPYC).", "Our DFT code, r²SCAN single point with band energies, 4 runs (6 atoms): from 5 s (225 k-points, bands at 4 k-points) to 11 s (98 k-points, bands at 96 k-points) on 4 vCPUs (AMD EPYC), summing to 30 s.", "Our DFT code, HSE06 single point with band energies (6 atoms, 225 k-points, bands at 4 k-points): 71 s on 16 vCPUs (Intel Xeon).", "Our DFT code, r²SCAN DFPT Γ-point phonons, permittivity and Born charges with their ground state (6 atoms, 225 k-points, further k-points of its own for the field's response): 32 s on 4 vCPUs (AMD EPYC 9R45).", "pydefect, finite-size charge corrections, 15 runs: 2 to 4 s each on 4 vCPUs, summing to 40 s.", "Its runs, timed or not, include those on the perfect crystal, and any on an element, but not those behind its hull of competing phases."]}}